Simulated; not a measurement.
{"formula": "MgB2", "space_group": "P6/mmm", "property": "relaxed structure and ground state", "method": {"name": "PBEsol", "program": "dft", "in_general": "The crystal is relaxed with density functional theory in a plane-wave PAW code, using PBEsol, a GGA functional, with spin. DFT starts from a learned potential's guess (PET-MAD or PET-OMat) where that lies near the starting structure, and from the starting structure too where the guess goes far. A few collinear magnetic orders are tried wherever a moment survives, and the relaxation keeps the starting symmetry unless such an order lowers it. All this is at 0 K, for perfectly ordered crystals, without zero-point energy, spin–orbit coupling, a Hubbard U or long-range dispersion forces."}, "structure": {"cell": {"a": 3.063, "c": 3.499}, "sites": [["Mg", "1a", 0, 0, 0], ["B", "2d", "1/3", "2/3", 0.5]], "relaxed_in": "PBEsol", "starting_structure": "a measured one from the Crystallography Open Database", "before_relaxation": {"space_group": "P6/mmm", "cell": {"a": 3.085, "c": 3.523}, "sites": [["Mg", "1a", 0, 0, 0], ["B", "2d", "1/3", "2/3", 0.5]]}}, "values": {"volume_Å3_per_atom": 9.48, "density_g_per_cm3": 2.68, "formation_energy_eV_per_atom": -0.134, "band_gap_eV": 0.0, "magnetic_order": "none"}, "measured": ["Measured at an unlisted temperature: a = 3.085 Å and c = 3.523 Å (J. Appl. Chem. USSR, engl. trans. 44, 970, 1971; COD 1000026). The relaxed volume is 2.1% smaller."], "notes_on_the_results": {"notes": ["Relaxed MgB₂: space group P6/mmm, 3 atoms in the primitive cell, 9.48 Å³ per atom, 2.68 g/cm³", "Neighbours: Mg has 12 B at 2.49 Å and 6 Mg at 3.06 Å. B has 3 B at 1.77 Å and 6 Mg at 2.49 Å.", "Formation energy: −0.134 eV per atom, from hcp Mg (space group P6_3/mmc) and α-rhombohedral B (space group R-3m).", "Magnetism: no moments survive from a start with parallel spins.", "Band gap (PBEsol): none, so it is a metal. The density of states at the Fermi level, averaged over about 0.1 eV, is 0.23 per eV per atom."]}, "run_times": {"this_calculation": ["PBEsol single point, 3 runs (3 atoms): from 2 s (448 k-points, spin-polarised) to 4 s (1,440 k-points, spin-polarised, light settings) on 4 vCPUs (Intel Xeon), summing to 8 s.", "PBEsol relaxation, 2 runs (3 atoms, 5 steps): 4 s (1,584 k-points) and 9 s (9,196 k-points) on 4 vCPUs (Intel Xeon).", "PBEsol single point with band energies (3 atoms, 1,859 k-points, bands at 500 k-points): 2 s on 4 vCPUs (Intel Xeon).", "Together these used 92 vCPU-seconds."]}}